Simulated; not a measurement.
{"series": "Guests making the same hops into vacancies of amorphous TaN, in which only the guest changes", "guest": "Re", "host": "amorphous TaN", "what": "One Re atom on a site of Ta, hopping into a vacancy of that site's element beside it. A real glass needn't diffuse by vacancies, which can close up, above all when it's warm.", "method": "Plane-wave PAW DFT in our DFT code, in neutral cells at the host's own lattice, with a Gaussian smearing of 0.1 eV and no vibrational terms. r²SCAN relaxed the atoms to about 0.025 eV/Å, and ran climbing-image elastic bands to 0.06, at the one k-point (¼, ¼, ¼) and without the program's default test that a top has only one unstable direction. Its energies are single points with a search for lower electronic states, on a shifted 2×2×2 mesh, with a smooth cutoff centred on 510 eV, and are extrapolated to no smearing. PBEsol and RPBE have the same structures, scaled to the host's volume in that functional, with no relaxation or search of their own, so a very low barrier can come out negative. They start from r²SCAN's state, or for a foreign guest from V to Ni afresh, with a moment on it.", "search": "The learned potential PET-MAD-S 1.6 tried 24 random vacancies, each with up to three of its nearest like atoms. 23 stayed open at both ends of a hop with a barrier, and each took its easiest such hop. r²SCAN ran 12 of them for the host's own atom, and these are among those that it confirmed. So they aren't a fair sample of all its sites, and probably favour that atom over a guest. A guest starts from that atom's band. The potential also relaxed three bowed paths for it, and r²SCAN ran the lowest that went another way, if that was about as low. Other neighbours' hops, and the vacancy's way back round the guest, weren't tried.", "definitions": "The substitution energy is that of exchanging a host atom for the guest, with both elements as reservoirs. It and the binding count from any lower state to which the host relaxed once its atom was put back (host_settled_by_eV). A vacancy's formation energy is against its own element too. The binding is positive where the guest makes the vacancy cheaper to form. The barrier is the path's top over its start. The activation over the host's own atom is the guest's barrier, less that atom's on the same hop and less the binding. An element's reference is its crystal, relaxed in each functional: hexagonal close-packed Re; body-centred cubic Ta. A rate is (kT/h) exp(−barrier/kT), with that prefactor assumed, for a guest that is already at the start. It ignores the hop back, and so is no rate of diffusion. Neighbours lie within 0.45 Å of the sum of the two covalent radii. Charges and volumes are Bader's, and are null where the program warned of unstable basins at or beside the guest, and for Be, whose charges proved erratic. Moments are Hirshfeld's, and in a host that is otherwise no magnet a small one on the cell alone may be an artefact. atoms_near lists those within 3.6 Å of the guest, by their x, y and z from it in Å. band is at the one k-point, and gives each image's distance of the guest from its start in Å, and its energy in eV. Of the other bands, an unfinished one was usually stopped as too high, so its top is no saddle, and one to no well ends under 0.05 eV below its top. band's_warnings are the program's own codes. estimated_change_at_a_relaxed_volume_eV comes from the pressures and the bulk modulus, and isn't included in any value.", "lab_check": "This sort of host hasn't been checked. In metallic glasses, changes between guests in the main method's mean activation over the host's own atom missed those in measured activation energies of diffusion by 105% of their size.", "known_errors": "Sites differ, and one guest's barriers in one host scatter by a median 60% of their mean. A missed path leaves a barrier too high. Twice as many bowed paths from another seed moved 48 barriers by a mean of 0.000 eV (0.0% of their mean size). Going from the one k-point to the mesh moved 1309 barriers of voids and vacancies by a mean of 0.05 eV (5% of their mean size), and a 3×3×3 mesh then moved 16 voids' barriers by a mean of 0.02 eV (1% of their mean size). VASP's r²SCAN, on the same structures, differed from 23 barriers by a mean of 0.005 eV (0.5% of their mean size). The test of a top's order left 13 voids' barriers unchanged, 12 of them in metallic glasses. Three more, in trial cells of nitrides, gave no comparison, as the repeat found a lower start. No larger cell was tried.", "the_host": {"cells": "3 periodic cells with no surface, chosen from four or five for a low energy and no strong Bragg peak, though so small a cell can be partly ordered or demixed. Learned potentials quenched them from the melt (NEP89, under 1 GPa, at about 600 K/ps; PET-MAD-S 1.6 at about 300 K/ps), with springs to keep hot anions from pairing. The learned PET-MAD-S 1.6 annealed each briefly and kept whichever of 430 or more local disturbances, swaps of unlike atoms among them, lowered it, and r²SCAN relaxed it to about zero stress. Such a glass can still settle further, and a deposited film can be more porous, less pure or crystalline.", "atoms_in_a_cell": {"N": 56, "Ta": 56}, "in_r²SCAN_without_spin": {"density_g_cm3": 13.41, "one_cell's_rough_bulk_modulus_GPa": 250, "states_at_the_Fermi_level_per_eV_and_atom": 0.26, "mean_Bader_charges_e": {"N": -1.7, "Ta": 1.7}}}, "over_the_hops": {"on_Ta_sites": {"substitution_energy_eV": {"count": 4, "mean": {"r²SCAN": 2.44, "PBEsol": 2.37, "RPBE": 2.31}, "r²SCAN's_range": [1.78, 2.77], "r²SCAN's_standard_error": 0.23, "methods'_agreement_beyond_0.05_eV": {"on_each_member's_sign": {"agree": 4, "disagree": 0}, "on_each_pair's_order": {"agree": 5, "disagree": 0, "too_close_to_tell": 1}}}, "binding_to_the_vacancy_eV": {"count": 3, "mean": {"r²SCAN": -0.25, "PBEsol": -0.23, "RPBE": -0.2}, "r²SCAN's_range": [-0.32, -0.12], "r²SCAN's_standard_error": 0.06, "methods'_agreement_beyond_0.05_eV": {"on_each_member's_sign": {"agree": 2, "disagree": 0, "too_close_to_tell": 1}, "on_each_pair's_order": {"agree": 2, "disagree": 0, "too_close_to_tell": 1}}}, "barrier_eV": {"count": 4, "mean": {"r²SCAN": 1.18, "PBEsol": 1.32, "RPBE": 1.07}, "r²SCAN's_range": [0.89, 1.73], "r²SCAN's_standard_error": 0.19, "methods'_agreement_beyond_0.05_eV": {"on_each_member's_sign": {"agree": 4, "disagree": 0}, "on_each_pair's_order": {"agree": 3, "disagree": 2, "too_close_to_tell": 1}}}, "activation_over_the_host's_own_atom_eV": {"count": 3, "mean": {"r²SCAN": -0.31, "PBEsol": -0.21, "RPBE": -0.38}, "r²SCAN's_range": [-1.0, 0.11], "r²SCAN's_standard_error": 0.35, "methods'_agreement_beyond_0.05_eV": {"on_each_member's_sign": {"agree": 1, "disagree": 0, "too_close_to_tell": 2}, "on_each_pair's_order": {"agree": 3, "disagree": 0}}}}}, "hops": [{"hop": 1, "cell": 1, "between_sites_of": "Ta", "doubts": ["Some of these results are doubtful; see the notes after them."], "barrier_eV": {"r²SCAN": 1.06, "PBEsol": 1.16, "RPBE": 0.99}, "end_over_start_eV": {"r²SCAN": -0.77, "PBEsol": -0.65, "RPBE": -0.73}, "substitution_energy_eV": {"r²SCAN": 2.59, "PBEsol": 2.45, "RPBE": 2.41}, "binding_to_the_vacancy_eV": {"r²SCAN": -0.32, "PBEsol": -0.41, "RPBE": -0.28}, "activation_over_the_host's_own_atom_eV": {"r²SCAN": 0.11, "PBEsol": 0.24, "RPBE": 0.02}, "barrier_of_the_host's_own_atom_eV": {"r²SCAN": 1.26, "PBEsol": 1.33, "RPBE": 1.25}, "vacancy's_formation_energy_with_no_guest_eV": {"r²SCAN": 1.42, "PBEsol": 1.67, "RPBE": 1.04}, "log10_of_the_hop's_rate_per_s": {"100 °C": {"r²SCAN": -1.4, "PBEsol": -2.7, "RPBE": -0.5, "spread": 2.2}, "400 °C": {"r²SCAN": 5.2, "PBEsol": 4.5, "RPBE": 5.7, "spread": 1.2}}, "in_r²SCAN": {"with_no_vacancy": {"distance_from_the_site_Å": 0.1, "neighbours": {"N": {"count": 5, "shortest_Å": 2.04, "mean_Å": 2.18}, "Ta": {"count": 11, "shortest_Å": 2.79, "mean_Å": 3.16}}, "charge_e": 0.8, "volume_Å³": 14.9, "moment_μB": 0.0}, "at_the_start": {"neighbours": {"N": {"count": 4, "shortest_Å": 1.95, "mean_Å": 2.09}, "Ta": {"count": 8, "shortest_Å": 2.86, "mean_Å": 3.09}}, "charge_e": 0.9, "volume_Å³": 16.7, "moment_μB": 0.0, "atoms_near": "N -1.36 -0.42 -1.33; N -0.94 1.61 0.95; N 1.33 -1.57 -0.67; N 1.83 1.11 0.31; Ta 0.20 -2.68 0.97; Ta -0.17 -2.08 -2.01; N -1.57 -1.71 1.74; Ta -2.27 0.33 1.84; Ta 0.60 2.92 0.28; Ta 2.93 -0.90 0.61; Ta 2.24 -0.42 -2.24; N 1.72 -1.70 2.16; Ta -2.67 -1.88 -0.16; Ta 0.19 -0.77 3.30; N 1.86 1.49 -2.49"}, "at_the_top": {"neighbours": {"N": {"count": 5, "shortest_Å": 1.96, "mean_Å": 2.23}, "Ta": {"count": 8, "shortest_Å": 2.82, "mean_Å": 3.07}}, "charge_e": 0.95, "volume_Å³": 15.3, "moment_μB": 0.0, "atoms_near": "N -1.34 -0.41 -1.36; N -0.90 1.64 1.01; N 1.35 -1.57 -0.62; N 1.87 1.05 0.54; N 1.18 1.58 -1.79; Ta 0.26 -2.63 0.98; Ta -2.19 0.30 1.82; Ta -0.14 -2.07 -2.02; N -1.57 -1.79 1.76; Ta 0.67 2.89 0.25; Ta 3.02 -0.84 0.60; Ta -2.60 -1.85 -0.17; N 1.81 -1.65 2.16; Ta 2.32 -0.57 -2.23; Ta 0.19 -0.79 3.26"}, "moving_most_across_the_top": "N, 2.7 Å from the guest", "at_the_end": {"neighbours": {"N": {"count": 3, "shortest_Å": 2.0, "mean_Å": 2.03}, "Ta": {"count": 7, "shortest_Å": 2.83, "mean_Å": 3.01}}, "charge_e": 0.49, "volume_Å³": 19.4, "moment_μB": 0.0}, "jump_Å": 2.51, "neighbours_left_behind": 8, "other_atoms_that_moved_over_1_Å": [], "band": [[0.0, 0.0], [0.0, 0.06], [0.1, 1.1], [0.1, 0.91], [1.0, 0.3], [1.0, -0.11], [1.2, -0.55], [1.5, 0.34], [1.7, 0.38], [2.1, 0.56], [2.5, -0.74]], "moved_with_spin": false, "rise_in_the_cell's_pressure_from_start_to_top_GPa": -0.13, "estimated_change_at_a_relaxed_volume_eV": {"barrier": 0.0}}, "notes_on_the_results": {"doubts": ["The motion across the top is chiefly that of other atoms, so the barrier of the hopping atom's own step may differ."]}}, {"hop": 2, "cell": 2, "between_sites_of": "Ta", "no_binding": "The guest's places with and without the vacancy are 1.9 Å apart, so the difference between two sites would count as binding.", "doubts": ["At the start, the guest lies over 1 Å from its place in the hop of the host's own atom.", "Some of these results are doubtful; see the notes after them."], "barrier_eV": {"r²SCAN": 1.73, "PBEsol": 1.71, "RPBE": 1.67}, "end_over_start_eV": {"r²SCAN": 0.15, "PBEsol": -0.01, "RPBE": 0.07}, "substitution_energy_eV": {"r²SCAN": 2.77, "PBEsol": 2.62, "RPBE": 2.6}, "barrier_of_the_host's_own_atom_eV": {"r²SCAN": 1.63, "RPBE": 1.68}, "vacancy's_formation_energy_with_no_guest_eV": {"r²SCAN": 2.39, "PBEsol": 2.97, "RPBE": 1.88}, "log10_of_the_hop's_rate_per_s": {"100 °C": {"r²SCAN": -10.4, "PBEsol": -10.2, "RPBE": -9.6, "spread": 0.8}, "400 °C": {"r²SCAN": 0.2, "PBEsol": 0.3, "RPBE": 0.7, "spread": 0.5}}, "in_r²SCAN": {"with_no_vacancy": {"distance_from_the_site_Å": 0.2, "neighbours": {"N": {"count": 5, "shortest_Å": 2.01, "mean_Å": 2.1}, "Ta": {"count": 9, "shortest_Å": 2.82, "mean_Å": 3.08}}, "charge_e": 1.11, "volume_Å³": 13.8, "moment_μB": 0.0}, "at_the_start": {"neighbours": {"N": {"count": 4, "shortest_Å": 1.93, "mean_Å": 2.03}, "Ta": {"count": 6, "shortest_Å": 2.71, "mean_Å": 3.01}}, "charge_e": 1.07, "volume_Å³": 15.4, "moment_μB": 0.0, "atoms_near": "N -1.90 -0.03 0.33; N 0.23 0.56 -1.87; N 1.04 -0.44 1.70; N 0.72 -2.01 -0.48; Ta -1.59 2.01 0.88; Ta 0.57 2.49 -1.10; N 2.79 0.17 -0.51; Ta -0.15 0.80 2.88; Ta 2.42 1.21 1.32; Ta 2.54 -1.70 0.84; Ta 2.07 0.46 -2.68; N -1.31 -0.96 3.11"}, "at_the_top": {"neighbours": {"N": {"count": 4, "shortest_Å": 1.88, "mean_Å": 2.1}, "Ta": {"count": 5, "shortest_Å": 2.85, "mean_Å": 3.22}}, "charge_e": 1.5, "volume_Å³": 16.3, "moment_μB": 1.1, "cell's_moment_μB": 1.5, "moment's_size_in_each_method_μB": {"r²SCAN": 1.1, "PBEsol": 0.2, "RPBE": 0.7}, "atoms_near": "N 1.57 -0.92 0.47; N -1.37 0.64 1.14; N 0.62 1.55 -1.05; N 0.53 -1.89 -1.77; Ta -0.44 -2.81 -0.22; N -1.02 -2.37 1.73; N -2.89 -0.10 -1.30; Ta -1.02 2.73 1.38; Ta 2.58 -1.60 -1.10; Ta -3.13 1.23 0.12; N 1.85 0.53 2.79; N -0.23 0.12 -3.41; Ta 2.63 1.40 -1.74"}, "moving_most_across_the_top": "the guest", "at_the_end": {"neighbours": {"N": {"count": 6, "shortest_Å": 2.02, "mean_Å": 2.15}, "Ta": {"count": 8, "shortest_Å": 2.93, "mean_Å": 3.21}}, "charge_e": 1.54, "volume_Å³": 13.6, "moment_μB": 0.0}, "jump_Å": 2.34, "neighbours_left_behind": 5, "other_atoms_that_moved_over_1_Å": ["N 1.5"], "band": [[0.0, 0.0], [0.1, 0.31], [0.2, 0.62], [0.8, 1.31], [1.4, 1.89], [1.7], [2.1, 1.05], [2.5, 0.47], [2.4, 0.83], [2.3, 0.66], [2.3, 0.36]], "moved_with_spin": false, "rise_in_the_cell's_pressure_from_start_to_top_GPa": 0.51, "estimated_change_at_a_relaxed_volume_eV": {"barrier": 0.0}}, "notes_on_the_results": {"doubts": ["The guest's searched moment is over 1 μB from its moment under the settings in which the atoms were moved."]}}, {"hop": 3, "cell": 2, "between_sites_of": "Ta", "barrier_eV": {"r²SCAN": 1.05, "PBEsol": 1.04, "RPBE": 0.86}, "end_over_start_eV": {"r²SCAN": -0.92, "PBEsol": -0.58, "RPBE": -1.01}, "substitution_energy_eV": {"r²SCAN": 2.64, "PBEsol": 2.65, "RPBE": 2.52}, "binding_to_the_vacancy_eV": {"r²SCAN": -0.12, "PBEsol": -0.02, "RPBE": -0.08}, "activation_over_the_host's_own_atom_eV": {"r²SCAN": -0.03, "PBEsol": -0.22, "RPBE": -0.16}, "barrier_of_the_host's_own_atom_eV": {"r²SCAN": 1.21, "PBEsol": 1.28, "RPBE": 1.1}, "vacancy's_formation_energy_with_no_guest_eV": {"r²SCAN": 2.35, "PBEsol": 2.76, "RPBE": 1.87}, "log10_of_the_hop's_rate_per_s": {"100 °C": {"r²SCAN": -1.3, "PBEsol": -1.2, "RPBE": 1.3, "spread": 2.6}, "400 °C": {"r²SCAN": 5.3, "PBEsol": 5.3, "RPBE": 6.7, "spread": 1.4}}, "in_r²SCAN": {"with_no_vacancy": {"distance_from_the_site_Å": 0.2, "neighbours": {"N": {"count": 6, "shortest_Å": 2.04, "mean_Å": 2.17}, "Ta": {"count": 9, "shortest_Å": 2.81, "mean_Å": 3.04}}, "charge_e": 1.16, "volume_Å³": 13.1, "moment_μB": 0.0}, "at_the_start": {"neighbours": {"N": {"count": 6, "shortest_Å": 2.04, "mean_Å": 2.17}, "Ta": {"count": 8, "shortest_Å": 2.76, "mean_Å": 3.02}}, "charge_e": 1.2, "volume_Å³": 13.2, "moment_μB": 0.0, "atoms_near": "N 0.89 1.57 -0.97; N 0.19 -1.98 0.48; N -1.20 0.20 1.78; N -1.70 1.03 -0.83; N 1.38 -0.25 1.74; N 0.18 -1.35 -1.98; Ta 2.65 0.64 0.40; Ta 1.86 -1.94 -0.92; Ta -1.19 -2.44 -0.89; Ta 0.38 1.45 2.45; Ta -2.06 2.04 0.97; Ta -0.17 -1.34 2.80; Ta -0.66 2.77 -1.55; N -2.75 -1.89 0.39; N 1.95 2.48 1.31; N 3.03 -0.27 -1.56; Ta -3.36 -0.11 -0.70"}, "at_the_top": {"neighbours": {"N": {"count": 3, "shortest_Å": 1.8, "mean_Å": 1.92}, "Ta": {"count": 7, "shortest_Å": 2.82, "mean_Å": 3.14}}, "charge_e": 1.18, "volume_Å³": 16.3, "moment_μB": 0.0, "atoms_near": "N 1.11 1.41 -0.15; N 0.41 -1.58 -1.10; N -1.71 1.02 0.14; N 0.45 -2.19 1.50; Ta -0.97 -2.64 0.19; Ta -0.62 2.68 -0.64; Ta 2.06 -2.15 0.13; N -1.13 0.08 2.90; Ta 2.74 0.39 1.45; Ta -3.20 -0.37 0.31; N 3.19 -0.49 -0.52; N -0.73 -0.18 -3.23; Ta -1.96 1.88 2.01; N 1.69 -0.54 3.00"}, "moving_most_across_the_top": "the guest", "at_the_end": {"neighbours": {"N": {"count": 3, "shortest_Å": 1.9, "mean_Å": 1.99}, "Ta": {"count": 6, "shortest_Å": 2.57, "mean_Å": 2.96}}, "charge_e": 0.73, "volume_Å³": 17.6, "moment_μB": 0.3, "cell's_moment_μB": 0.3, "moment's_size_in_each_method_μB": {"r²SCAN": 0.3, "PBEsol": 0.0, "RPBE": 0.0}}, "jump_Å": 2.88, "neighbours_left_behind": 10, "other_atoms_that_moved_over_1_Å": [], "band": [[0.0, 0.0], [0.3, -0.02], [0.5, 0.29], [1.0, 1.0], [1.8, -0.21], [2.2, -1.18], [2.3, -0.89], [2.4, -0.94], [2.8, -0.84], [2.9, -0.98]], "band's_warnings": ["neb_end_point"], "moved_with_spin": false, "rise_in_the_cell's_pressure_from_start_to_top_GPa": 0.81, "estimated_change_at_a_relaxed_volume_eV": {"barrier": -0.01}}}, {"hop": 4, "cell": 3, "between_sites_of": "Ta", "barrier_eV": {"r²SCAN": 0.89, "PBEsol": 1.36, "RPBE": 0.76}, "end_over_start_eV": {"r²SCAN": -1.77, "PBEsol": -1.45}, "substitution_energy_eV": {"r²SCAN": 1.78, "PBEsol": 1.74, "RPBE": 1.71}, "binding_to_the_vacancy_eV": {"r²SCAN": -0.32, "PBEsol": -0.26, "RPBE": -0.25}, "activation_over_the_host's_own_atom_eV": {"r²SCAN": -1.0, "PBEsol": -0.66, "RPBE": -1.01}, "barrier_of_the_host's_own_atom_eV": {"r²SCAN": 2.21, "PBEsol": 2.28, "RPBE": 2.02}, "vacancy's_formation_energy_with_no_guest_eV": {"PBEsol": 2.16, "RPBE": 1.32}, "log10_of_the_hop's_rate_per_s": {"100 °C": {"r²SCAN": 0.9, "PBEsol": -5.4, "RPBE": 2.7, "spread": 8.1}, "400 °C": {"r²SCAN": 6.5, "PBEsol": 3.0, "RPBE": 7.5, "spread": 4.5}}, "in_r²SCAN": {"with_no_vacancy": {"distance_from_the_site_Å": 0.2, "neighbours": {"N": {"count": 5, "shortest_Å": 2.15, "mean_Å": 2.21}, "Ta": {"count": 12, "shortest_Å": 2.7, "mean_Å": 3.17}}, "charge_e": 0.54, "volume_Å³": 16.1, "moment_μB": 0.0}, "at_the_start": {"neighbours": {"N": {"count": 5, "shortest_Å": 2.09, "mean_Å": 2.17}, "Ta": {"count": 10, "shortest_Å": 2.77, "mean_Å": 3.16}}, "charge_e": 0.89, "volume_Å³": 16.5, "moment_μB": 0.0}, "at_the_top": {"neighbours": {"N": {"count": 4, "shortest_Å": 1.99, "mean_Å": 2.23}, "Ta": {"count": 8, "shortest_Å": 2.53, "mean_Å": 3.07}}, "charge_e": 0.56, "volume_Å³": 17.9, "moment_μB": 0.5, "cell's_moment_μB": 0.7, "moment's_size_in_each_method_μB": {"r²SCAN": 0.5, "PBEsol": 0.0, "RPBE": 0.1}}, "moving_most_across_the_top": "the guest", "at_the_end": {"neighbours": {"N": {"count": 5, "shortest_Å": 2.09, "mean_Å": 2.19}, "Ta": {"count": 8, "shortest_Å": 2.72, "mean_Å": 3.07}}, "charge_e": 0.73, "volume_Å³": 16.6, "moment_μB": 0.0}, "jump_Å": 2.75, "neighbours_left_behind": 10, "other_atoms_that_moved_over_1_Å": ["N 1.1"], "band": [[0.0, 0.0], [0.4, 0.57], [0.8, 0.4], [1.1, 0.73], [1.8, 0.97], [2.6, -0.23], [2.6, 0.27], [2.6, 0.09], [2.6, -0.55], [2.7, -1.69], [2.8, -1.52]], "band's_warnings": ["neb_end_point"], "other_bands'_tops_eV": ["2.41"], "moved_with_spin": false, "rise_in_the_cell's_pressure_from_start_to_top_GPa": 1.88, "estimated_change_at_a_relaxed_volume_eV": {"barrier": 0.01}}, "notes_on_the_results": {"doubts": ["At the end, a host atom lies over 1 Å from its place in the hop of the host's own atom."]}}], "run_times": ["r²SCAN relaxations and elastic bands in our DFT code, for a hop into a vacancy, 4 runs (111 atoms): 43 to 79 s each on one H200.", "searches for lower electronic states, and single points in r²SCAN, PBEsol and RPBE, in our DFT code, 5 runs (111 to 112 atoms): 43 to 142 s each on one H200.", "a search for paths on the learned potential PET-MAD-S 1.6, 4 runs (111 atoms): 442 to 1,109 s each on 4 vCPUs (AMD EPYC).", "r²SCAN relaxations and elastic bands in our DFT code, for a hop into a vacancy, 4 runs (111 atoms): 893 to 12,344 s each on 16 vCPUs (AMD EPYC 9R45, Intel Xeon).", "searches for lower electronic states, and single points in r²SCAN, PBEsol and RPBE, in our DFT code, 6 runs (111 to 112 atoms): 1,525 to 8,606 s each on 16 vCPUs (AMD EPYC, AMD EPYC 9755, Intel Xeon 6975P-C, Intel Xeon Platinum 8488C).", "r²SCAN relaxations in our DFT code, of a guest on the host's site, 4 runs (112 atoms): 230 to 338 s each on 8 vCPUs (AMD EPYC).", "searches for lower electronic states, and single points in r²SCAN, PBEsol and RPBE, in our DFT code, 4 runs (111 to 112 atoms): 44 to 133 s each on one H100.", "r²SCAN relaxation of an element's crystal in our DFT code, 2 runs (1 to 2 atoms): 11 to 13 s each on 8 vCPUs (AMD EPYC).", "PBEsol relaxation of an element's crystal in our DFT code, 2 runs (1 to 2 atoms): 8 to 9 s each on 8 vCPUs (AMD EPYC).", "RPBE relaxation of an element's crystal in our DFT code, 2 runs (1 to 2 atoms): 9 to 10 s each on 8 vCPUs (AMD EPYC)."]}